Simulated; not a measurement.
{"material": "amorphous SiO₂/largely crystalline HfO₂ with an oxide layer of 75% Ti and 25% Nb", "family": "dipole layers between amorphous silica and largely crystalline hafnia", "design": {"dopant": "Ti", "codopant": "Nb", "share": 25}, "added_cations_1e14_per_cm2": {"Nb": 1.81, "Ti": 5.44}, "method": "Learned potentials made this structure. NEP89 quenched the two films, and PET-MAD relaxed them, and then, with every mass set to 25 u, melted the middle of the stack at 5000 K, held it at 3200 K for 4.5 ps, cooled it to 1400 K in 9 ps and then to 100 K, and relaxed it. r²SCAN at 500 eV (PAW, Γ point, dipole correction) then relaxed it for up to 12 steps, towards 0.12 eV/Å. Atoms tagged 0 stayed where the potentials put them, and those tagged 2 moved as one body. The undoped stacks' and crystalline oxides' values were calculated beforehand in the DFT code, with the same PAW files. A threshold shift is the vacuum step of a blank, which is the same stack with a layer of HfO₂, less this stack's.", "check_against_measurements": "This method missed its check: for six elements, differences between mean shifts were 0.32 V off, where 0.25 was allowed and predicting no change gives 0.44. That supports a large change's direction, and not its size. The other quantities are unchecked. No measured shift was compared for Nb. Measured with Ti alone, in other stacks: about +0.25 V for 1 nm of its oxide (Maeng et al., Applied Physics Letters 96, 082905, 2010).", "limits": "There is no silicon channel, gate metal or fixed charge, and the layer was put at the interface by hand. The potentials have no explicit long-range electrostatics. PET-MAD's energies favour large dipoles more than r²SCAN's do, so it probably exaggerates differences between layers. The slab's free faces can set its gap. The melt's height is fixed by an assumed volume for each oxide, which the added thickness mostly repeats.", "note": "This is one small glass. Its step scatters from glass to glass by 0.6 to 1.2 V, depending on the layer, so only the mean of many is a prediction. A state's shares are as the DFT code divides it among the atoms, and another division would give other shares.", "zero_of_the_shifts": "The blank only adds HfO₂ to HfO₂, which should shift nothing, yet its vacuum step lies 0.26 ± 0.05 V from that of the stack with no layer, for an unknown cause. So the zero of these shifts is unsure by about that much, and those from the blank were mostly more negative than the measured ones. This layer's mean shift is negative from the blank and positive from the stack with no layer, so the calculation doesn't show which way it moves a threshold.", "threshold_shift_of_all_cells_V": {"mean": -0.107, "standard_error": 0.066, "cells": 125, "mean_from_the_stack_with_no_layer": 0.155}, "left_out_of_the_mean_because": "the gap was under 0.2 eV", "r2SCAN": {"vacuum_step_hafnia_less_silica_eV": -3.84, "slab_gap_eV": 0.038, "highest_filled_state_shares": {"O": 0.94, "Si": 0.05, "Hf": 0.0, "Ti": 0.01, "Nb": 0.0}, "lowest_empty_state_shares": {"O": 0.21, "Si": 0.0, "Hf": 0.03, "Ti": 0.69, "Nb": 0.07}, "threshold_shift_V": 2.196, "largest_force_left_eV_per_angstrom": 0.119, "dopants": {"Nb": {"effective_coordination_number": 4.29, "oxygen_bond_angstrom": 1.897, "share_of_its_oxygens_on_Si": 0.2, "share_of_its_oxygens_on_Hf": 0.4}, "Ti": {"effective_coordination_number": 4.55, "oxygen_bond_angstrom": 1.878, "share_of_its_oxygens_on_Si": 0.17, "share_of_its_oxygens_on_Hf": 0.5}}, "Si_O_Si_bridges": 44, "oxygens_on_one_Si": 8, "O_O_bonds": 0}, "structure_from_the_learned_potentials": {"cell_angstrom": [10.5, 10.5, 29.0], "elements": "O Si Si O O Si Si O O Si O O Si O O O O O Si O O O O O O O O O Si O O Si O O O Si Si O O O Si O O O Si O O Si O O Si Si Si O Si O O O O Si O O Si Si Si O Si Si O O O O O O Hf O Hf Hf O O O O Hf Hf O Hf O O O O O O Hf Hf O O Hf Hf O O Hf O O Hf Hf O O O O Hf Hf O O Hf O O Hf O O O O O Hf O O Hf O Hf O Hf O O O O Hf O O O Hf O O O O Hf O O O Ti O O O O O Ti O O O O Ti O Ti Ti O Nb O Ti Nb O O", "tags": "0111010000010110100011110101010100000000111101111010001110010101110110011122112221212211122212112211221222211112112111221212121112222212112211211111111111111111111111111", "positions_angstrom": [[0.079, 10.281, 7.625], [8.232, 3.3, 11.461], [6.937, 5.709, 10.607], [0.912, 3.429, 9.762], [1.404, 2.57, 7.422], [6.488, 3.25, 9.058], [5.028, 10.358, 6.99], [2.867, 2.865, 5.311], [10.083, 4.404, 7.645], [9.795, 4.608, 6.034], [2.537, 8.238, 8.394], [6.549, 4.897, 9.269], [1.362, 2.436, 5.8], [6.5, 9.501, 10.828], [3.629, 10.2, 10.78], [9.0, 10.304, 5.466], [9.134, 8.544, 11.728], [5.268, 10.115, 8.569], [1.043, 3.939, 8.221], [8.203, 4.44, 5.682], [8.706, 9.245, 9.309], [5.596, 5.91, 11.526], [9.881, 1.138, 9.739], [1.156, 9.696, 9.67], [4.459, 1.349, 6.686], [1.909, 6.697, 14.682], [0.972, 0.906, 5.41], [4.532, 7.919, 10.248], [0.024, 10.211, 5.988], [9.767, 2.808, 11.696], [4.045, 9.175, 6.457], [1.985, 10.213, 10.972], [6.815, 3.069, 7.466], [0.403, 8.743, 5.467], [2.076, 5.134, 7.827], [9.358, 0.05, 8.678], [3.682, 5.298, 8.049], [0.218, 3.483, 5.273], [10.279, 6.094, 5.584], [7.656, 1.917, 5.347], [4.203, 6.463, 10.895], [1.94, 4.438, 13.451], [5.78, 9.382, 15.38], [1.487, 1.249, 11.256], [0.621, 7.326, 6.207], [3.767, 5.505, 9.664], [1.311, 9.159, 12.084], [4.974, 9.487, 10.086], [7.507, 7.152, 10.194], [2.228, 7.192, 5.996], [1.882, 6.036, 13.134], [4.264, 2.882, 6.158], [7.805, 0.562, 6.212], [8.265, 0.832, 7.757], [6.904, 8.387, 15.886], [5.187, 2.523, 9.581], [8.09, 4.925, 11.446], [6.435, 10.212, 6.207], [4.238, 3.925, 7.415], [0.195, 7.983, 11.702], [4.31, 6.599, 7.295], [0.58, 7.342, 10.253], [3.308, 7.849, 7.005], [0.289, 2.157, 10.593], [1.038, 8.205, 8.964], [7.72, 2.73, 10.044], [7.058, 3.302, 5.895], [7.913, 8.646, 10.593], [3.071, 6.472, 12.099], [5.545, 3.432, 5.278], [0.199, 7.421, 7.791], [6.192, 1.362, 15.058], [9.869, 7.266, 20.052], [3.796, 1.85, 14.208], [4.308, 3.775, 22.201], [0.426, 3.778, 23.676], [6.064, 8.952, 19.604], [3.307, 7.445, 18.389], [5.723, 5.53, 21.718], [3.193, 5.525, 21.913], [2.868, 0.274, 23.724], [7.558, 1.96, 18.159], [6.971, 2.024, 23.302], [0.807, 5.525, 19.699], [8.445, 5.526, 21.913], [6.972, 9.024, 23.302], [7.414, 5.596, 18.026], [9.665, 9.105, 18.219], [8.888, 2.254, 14.716], [8.117, 7.274, 23.725], [5.676, 3.778, 23.673], [5.72, 2.028, 21.716], [3.354, 3.666, 18.164], [1.722, 9.023, 23.303], [3.61, 9.406, 13.915], [9.87, 3.749, 20.08], [1.722, 5.524, 23.304], [4.309, 7.276, 22.202], [7.141, 3.778, 19.79], [9.996, 2.224, 18.011], [1.722, 2.024, 23.301], [0.426, 0.278, 23.675], [4.605, 3.803, 19.985], [9.559, 3.775, 22.201], [9.558, 7.277, 22.202], [0.426, 7.28, 23.678], [0.471, 2.029, 21.718], [9.376, 0.38, 16.563], [9.857, 0.437, 19.96], [8.721, 7.177, 18.377], [5.982, 5.482, 19.612], [3.194, 9.024, 21.913], [4.89, 5.232, 17.792], [8.555, 3.797, 18.325], [8.118, 0.274, 23.724], [0.453, 6.688, 12.663], [0.957, 5.63, 16.29], [1.946, 3.824, 19.711], [2.867, 7.272, 23.726], [3.194, 2.027, 21.912], [7.187, 7.279, 19.829], [8.444, 9.026, 21.913], [3.349, 0.288, 18.38], [2.868, 3.774, 23.727], [4.604, 7.111, 19.978], [9.558, 0.276, 22.2], [4.652, 0.348, 20.061], [6.012, 1.97, 19.574], [1.891, 0.268, 19.871], [4.307, 0.276, 22.2], [5.676, 0.279, 23.674], [0.473, 5.53, 21.719], [8.444, 2.026, 21.912], [5.675, 7.278, 23.677], [0.719, 9.07, 19.618], [0.472, 9.028, 21.717], [2.127, 5.677, 17.975], [3.518, 7.517, 16.384], [6.973, 5.524, 23.303], [5.723, 9.028, 21.718], [9.978, 5.418, 18.186], [5.675, 4.241, 14.904], [8.118, 3.774, 23.726], [0.81, 2.087, 19.614], [2.74, 3.979, 16.156], [7.248, 8.485, 17.511], [6.548, 6.812, 15.637], [9.799, 9.062, 16.113], [7.269, 2.862, 12.725], [8.333, 8.711, 15.136], [4.601, 9.064, 18.279], [2.169, 1.967, 18.037], [7.625, 3.878, 16.331], [2.504, 3.041, 14.582], [7.225, 0.062, 19.523], [10.449, 4.02, 16.021], [4.679, 2.018, 18.054], [2.034, 9.056, 18.014], [10.189, 2.159, 15.896], [1.178, 1.847, 14.982], [8.778, 0.548, 18.377], [6.219, 5.192, 16.337], [0.829, 9.292, 15.192], [2.634, 8.726, 15.298], [3.404, 10.411, 16.217], [4.61, 0.274, 14.858], [7.061, 2.861, 14.6], [1.86, 7.336, 19.871], [10.149, 7.225, 16.568]]}, "structure_after_r2SCAN": {"cell_angstrom": [10.5, 10.5, 29.0], "elements": "O Si Si O O Si Si O O Si O O Si O O O O O Si O O O O O O O O O Si O O Si O O O Si Si O O O Si O O O Si O O Si O O Si Si Si O Si O O O O Si O O Si Si Si O Si Si O O O O O O Hf O Hf Hf O O O O Hf Hf O Hf O O O O O O Hf Hf O O Hf Hf O O Hf O O Hf Hf O O O O Hf Hf O O Hf O O Hf O O O O O Hf O O Hf O Hf O Hf O O O O Hf O O O Hf O O O O Hf O O O Ti O O O O O Ti O O O O Ti O Ti Ti O Nb O Ti Nb O O", "tags": "0111010000010110100011110101010100000000111101111010001110010101110110011122112221212211122212112211221222211112112111221212121112222212112211211111111111111111111111111", "positions_angstrom": [[0.079, 10.281, 7.625], [8.337, 3.28, 11.407], [7.026, 5.699, 10.609], [0.942, 3.441, 9.759], [1.404, 2.57, 7.422], [6.505, 3.239, 9.067], [5.028, 10.358, 6.99], [2.867, 2.865, 5.311], [10.083, 4.404, 7.645], [9.795, 4.608, 6.034], [2.537, 8.238, 8.394], [6.645, 4.901, 9.273], [1.362, 2.436, 5.8], [6.561, 9.516, 10.838], [3.689, 10.141, 10.783], [9.0, 10.304, 5.466], [9.192, 8.604, 11.77], [5.268, 10.115, 8.569], [1.043, 3.939, 8.221], [8.203, 4.44, 5.682], [8.749, 9.234, 9.324], [5.667, 5.933, 11.502], [9.919, 1.12, 9.743], [1.182, 9.691, 9.673], [4.459, 1.349, 6.686], [2.427, 7.123, 14.547], [0.972, 0.906, 5.41], [4.702, 7.916, 10.082], [0.024, 10.211, 5.988], [9.864, 2.799, 11.68], [4.045, 9.175, 6.457], [2.053, 10.228, 10.93], [6.815, 3.069, 7.466], [0.403, 8.743, 5.467], [2.076, 5.134, 7.827], [9.358, 0.05, 8.678], [3.682, 5.298, 8.049], [0.218, 3.483, 5.273], [10.279, 6.094, 5.584], [7.656, 1.917, 5.347], [4.334, 6.516, 10.782], [2.247, 4.797, 13.547], [6.476, 9.766, 15.131], [1.579, 1.267, 11.202], [0.621, 7.326, 6.207], [3.812, 5.498, 9.657], [1.389, 9.228, 12.095], [5.051, 9.501, 10.061], [7.622, 7.146, 10.264], [2.228, 7.192, 5.996], [2.132, 6.353, 13.076], [4.264, 2.882, 6.158], [7.805, 0.562, 6.212], [8.265, 0.832, 7.757], [7.618, 8.814, 15.677], [5.238, 2.542, 9.643], [8.142, 4.899, 11.491], [6.435, 10.212, 6.207], [4.238, 3.925, 7.415], [0.254, 8.069, 11.725], [4.31, 6.599, 7.295], [0.59, 7.37, 10.291], [3.308, 7.849, 7.005], [0.355, 2.144, 10.556], [1.042, 8.198, 8.965], [7.808, 2.742, 10.007], [7.058, 3.302, 5.895], [7.97, 8.66, 10.62], [3.204, 6.728, 11.951], [5.545, 3.432, 5.278], [0.199, 7.421, 7.791], [6.687, 1.773, 15.349], [10.668, 7.67, 19.859], [4.448, 2.241, 14.048], [5.147, 4.177, 22.001], [1.265, 4.18, 23.476], [6.828, 9.363, 19.378], [4.084, 7.812, 18.158], [6.562, 5.932, 21.518], [4.032, 5.927, 21.713], [3.707, 0.676, 23.524], [8.308, 2.367, 17.961], [7.81, 2.426, 23.102], [1.587, 5.932, 19.494], [9.284, 5.928, 21.714], [7.811, 9.426, 23.102], [8.16, 6.033, 17.838], [10.429, 9.505, 18.036], [9.408, 2.64, 14.578], [8.956, 7.676, 23.525], [6.516, 4.18, 23.474], [6.56, 2.43, 21.516], [4.096, 4.048, 17.958], [2.562, 9.425, 23.103], [4.234, 9.756, 13.722], [10.677, 4.148, 19.878], [2.561, 5.926, 23.104], [5.148, 7.678, 22.003], [7.935, 4.198, 19.568], [10.732, 2.56, 17.85], [2.561, 2.426, 23.102], [1.265, 0.68, 23.475], [5.409, 4.207, 19.802], [10.398, 4.177, 22.002], [10.397, 7.679, 22.002], [1.265, 7.682, 23.478], [1.31, 2.431, 21.518], [10.04, 0.762, 16.388], [10.658, 0.812, 19.8], [9.466, 7.594, 18.199], [6.763, 5.894, 19.412], [4.034, 9.426, 21.714], [5.587, 5.693, 17.626], [9.314, 4.2, 18.065], [8.957, 0.676, 23.524], [0.611, 6.843, 12.767], [1.554, 5.95, 16.121], [2.734, 4.23, 19.497], [3.706, 7.674, 23.526], [4.033, 2.429, 21.712], [7.974, 7.708, 19.664], [9.283, 9.428, 21.714], [4.11, 0.672, 18.167], [3.707, 4.176, 23.527], [5.4, 7.527, 19.776], [10.397, 0.678, 22.0], [5.45, 0.738, 19.855], [6.788, 2.387, 19.364], [2.682, 0.643, 19.663], [5.146, 0.678, 22.001], [6.515, 0.682, 23.474], [1.312, 5.932, 21.519], [9.283, 2.428, 21.712], [6.514, 7.68, 23.477], [1.51, 9.451, 19.41], [1.312, 9.43, 21.518], [2.812, 6.106, 17.737], [4.273, 7.89, 16.144], [7.812, 5.926, 23.103], [6.562, 9.43, 21.519], [10.717, 5.844, 18.022], [6.242, 4.637, 14.804], [8.957, 4.176, 23.526], [1.58, 2.474, 19.41], [3.358, 4.328, 16.012], [7.963, 8.912, 17.316], [7.303, 7.23, 15.431], [10.497, 9.446, 15.932], [7.463, 2.799, 12.742], [9.04, 9.153, 14.931], [5.344, 9.453, 18.066], [2.918, 2.35, 17.848], [8.223, 4.291, 16.186], [3.108, 3.378, 14.446], [7.998, 0.472, 19.355], [10.963, 4.346, 16.01], [5.418, 2.432, 17.879], [2.785, 9.41, 17.803], [10.758, 2.494, 15.698], [1.789, 2.202, 14.829], [9.534, 0.936, 18.224], [6.893, 5.638, 16.145], [1.525, 9.74, 15.059], [3.288, 9.043, 15.08], [4.086, 10.778, 16.032], [5.253, 0.646, 14.685], [7.533, 3.15, 14.57], [2.67, 7.721, 19.686], [10.791, 7.601, 16.376]]}, "run_times": ["melt and quench of 2 cells with the learned potential PET-MAD, 64 runs (169 atoms): 2,472 to 5,498 s each on 4 vCPUs (AMD EPYC, Intel Xeon).", "r²SCAN relaxation, 127 runs (169 atoms): 113 to 826 s each on 16 vCPUs (AMD EPYC, Intel Xeon).", "HSE06 single point, 4 runs (169 atoms): 507 to 950 s each on 16 vCPUs (AMD EPYC, Intel Xeon)."]}